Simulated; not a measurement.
{"formula": "Sr2SnSe5", "space_group": "P2_12_12", "property": "relaxed structure and ground state", "method": {"name": "r²SCAN+rVV10", "program": "dft", "spin_orbit_shift_from": {"band gap": "r²SCAN+rVV10+SOC", "formation energy": "r²SCAN+rVV10+SOC"}, "in_general": "The crystal is relaxed with density functional theory in a plane-wave PAW code, using r²SCAN+rVV10, with spin. That is r²SCAN, a meta-GGA functional, with the nonlocal rVV10 term for dispersion forces. DFT starts from a learned potential's guess (PET-MAD or PET-OMat) where that lies near the starting structure, and from the starting structure too where the guess goes far. A few collinear magnetic orders are tried wherever a moment survives, and the relaxation keeps the starting symmetry unless such an order lowers it. All this is at 0 K, for perfectly ordered crystals, without zero-point energy, spin–orbit coupling or a Hubbard U."}, "structure": {"cell": {"a": 12.113, "b": 16.569, "c": 8.609}, "sites": [["Sr", "4c", 0.1154, 0.1786, 0.2555], ["Sr", "4c", 0.1185, 0.1793, 0.758], ["Sr", "4c", 0.2461, 0.4305, 0.2426], ["Sr", "4c", 0.2484, 0.4292, 0.74], ["Sn", "4c", 0.0529, 0.6051, 0.5068], ["Sn", "4c", 0.09, 0.672, 0.9859], ["Se", "2a", 0, 0, 0.3462], ["Se", "2a", 0, 0, 0.8393], ["Se", "2b", 0, 0.5, 0.2789], ["Se", "2b", 0, 0.5, 0.727], ["Se", "4c", 0.0574, 0.8904, 0.5117], ["Se", "4c", 0.061, 0.8917, 0.0104], ["Se", "4c", 0.1208, 0.3255, 0.9954], ["Se", "4c", 0.1314, 0.3186, 0.4949], ["Se", "4c", 0.1267, 0.736, 0.7183], ["Se", "4c", 0.1317, 0.7488, 0.2328], ["Se", "4c", 0.2418, 0.0726, 0.5133], ["Se", "4c", 0.2462, 0.5697, 0.9875]], "relaxed_in": "r²SCAN+rVV10", "starting_structure": "a measured one from the Crystallography Open Database", "before_relaxation": {"space_group": "P2_12_12", "cell": {"a": 12.057, "b": 16.583, "c": 8.639}, "sites": [["Sr", "4c", 0.1148, 0.1787, 0.2545], ["Sr", "4c", 0.1172, 0.1793, 0.7584], ["Sr", "4c", 0.2457, 0.4294, 0.2415], ["Sr", "4c", 0.247, 0.4291, 0.7404], ["Sn", "4c", 0.053, 0.6034, 0.5], ["Sn", "4c", 0.0927, 0.674, 0.9855], ["Se", "2a", 0, 0, 0.3489], ["Se", "2a", 0, 0, 0.8433], ["Se", "2b", 0, 0.5, 0.273], ["Se", "2b", 0, 0.5, 0.7204], ["Se", "4c", 0.0579, 0.8914, 0.5117], ["Se", "4c", 0.061, 0.8933, 0.0115], ["Se", "4c", 0.1179, 0.3254, 0.9945], ["Se", "4c", 0.1279, 0.3186, 0.495], ["Se", "4c", 0.1309, 0.7389, 0.723], ["Se", "4c", 0.1333, 0.7482, 0.2344], ["Se", "4c", 0.2424, 0.0731, 0.5132], ["Se", "4c", 0.2454, 0.5698, 0.9876]]}}, "values": {"volume_Å3_per_atom": 27.0, "density_g_per_cm3": 5.3, "formation_energy_eV_per_atom": -1.394, "cohesive_energy_eV_per_atom": 4.0, "band_gap_eV": 1.29, "least_direct_gap_eV": 1.36, "formation_energy_with_spin_orbit_eV_per_atom": -1.392, "band_gap_with_spin_orbit_eV": 1.26, "magnetic_order": "none"}, "measured": ["Measured at an unlisted temperature: a = 12.057 Å, b = 16.583 Å and c = 8.639 Å (Assoud et al., Chemistry of Materials, 2004; COD 4000404). The relaxed volume is the same. In the measured cell, the relaxed fractional coordinates put every atom within 0.09 Å of its measured place."], "notes_on_the_results": {"notes": ["Relaxed Sr₂SnSe₅: space group P2_12_12, 64 atoms in the primitive cell, 27.00 Å³ per atom, 5.30 g/cm³", "Neighbours: Sr1, Sr2 and Sr3 have 9 Se at 3.11 to 3.59 Å. Sr4 has 9 Se at 3.13 to 3.35 Å. Sn1 has 6 Se (5 at 2.55 to 2.97 and 1 at 3.49 Å). Sn2 has 4 Se at 2.53 to 2.57 Å [SnSe₄, with angles of 99, 101, 121 and 139°]. Se1 and Se2 have 2 Se at 2.41 to 2.44 Å (106 to 108° apart) and 4 Sr at 3.35 to 3.37 Å. Se3 and Se4 have 2 Sn at 2.65 to 2.70 Å (87 to 89° apart) and 2 Sr at 3.21 to 3.23 Å. Se5 and Se6 have 1 Se at 2.41 to 2.44 Å and 4 Sr at 3.21 to 3.29 Å. Se7, Se8, Se11 and Se12 have 1 Sn at 2.54 to 2.57 Å and 4 Sr at 3.11 to 3.31 Å. Se9 has 2 Sn at 2.57 and 2.97 Å (101° apart) and 3 Sr (1 at 3.27, 1 at 3.30 and 1 at 3.59 Å). Se10 has 2 Sn at 2.53 and 3.49 Å and 3 Sr (1 at 3.23, 1 at 3.24 and 1 at 3.33 Å). The shortest Sn–Sn distance is 3.71 Å.", "Formation energy: −1.394 eV per atom, from fcc Sr (space group Fm-3m, ferromagnetic in r²SCAN+rVV10, unlike the real metal; the moments lower it by about 8 meV per atom), grey Sn (space group Fd-3m) and trigonal Se (space group P3_121).", "Magnetism: no moments survive from a start with parallel spins.", "Band gap (r²SCAN+rVV10): 1.29 eV, indirect, from the zone-boundary point k = (0, 0, 0.5) to Γ. The least direct gap is 1.36 eV, at Γ. Here k is in the reciprocal axes of the conventional cell.", "Band gap in r²SCAN+rVV10, with spin–orbit coupling: 1.26 eV, against 1.29 eV without it. With it the least direct gap is 1.34 eV.", "In r²SCAN+rVV10 the coupling raises the formation energy by 0.002 eV per atom, to −1.392."]}, "run_times": {"this_calculation": ["The learned potential PET-MAD, first guess at the structure, which DFT may not use (64 atoms): 13 s on 4 vCPUs (AMD EPYC).", "r²SCAN+rVV10 single point, 3 runs (64 atoms): from 19 s (4 k-points) to 3.4 min (8 k-points, spin-polarised) on 16 vCPUs, summing to 5.2 min.", "r²SCAN+rVV10 relaxation (64 atoms, 8 k-points, 6 steps): 80 s on 16 vCPUs (AMD EPYC).", "r²SCAN+rVV10 single point with band energies, 2 runs (64 atoms, 8 k-points): 1.7 min (bands at 15 k-points) and 3.2 min (bands at 34 k-points) on 16 vCPUs (Intel Xeon).", "r²SCAN+rVV10+SOC single point with band energies (64 atoms, 4 k-points, bands at 12 k-points): 5.7 min on 16 vCPUs (AMD EPYC).", "Together these used 4.6 vCPU-hours."]}}